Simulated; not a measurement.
{"series": "on α-cristobalite SiO₂(101) with 4.9 single silanols per nm²: first MEt₃ binds at O–H and loses Et as C₂H₆; and in this step H₂O₂ puts one oxygen into the grafted atom's bond to Et", "what_changes": "the central atom M", "about": "These values are gathered from the members' own records, and the series may have further members that aren't given here. A pair of members is compared in the methods that have both. The methods disagree on it if two put it in opposite orders, each by more than any stated margin, and it's otherwise too close to tell if one is within that margin. Signs are counted likewise. A percentage is null where the mean size is within the margin. Agreement between methods doesn't show that they're right.", "quantities": [{"quantity": "the adsorption energy, in eV", "methods_and_checks": ["Plane-wave PAW DFT on slabs in VASP 6.6.1, with no zero-point terms. A learned potential proposed the structures, r²SCAN+rVV10 converged them, and any other method is a single point on those. This sort of step hasn't been checked against measurements. Where 17 of our saddles' energies from the gas were set against experiments, mostly for small molecules on silicon and metals, r²SCAN+rVV10 was off by 0.38 eV on average (70% of their mean size), and too low in 16. On the same structures the error was 0.30 eV (55%) in rev-vdW-DF2, 0.28 eV (51%) in RPBE. These checks, and any counts of repeated searches, are from calculations in our DFT code, another code. On our DFT code's structures for 81 cases, VASP's barriers and energies differed from that code's by a mean 0.016 eV in r²SCAN+rVV10 (1.4% of their mean size), by 0.009 eV or less in HSE06-D3(BJ) and RPBE (under 1%), and by 0.031 eV in rev-vdW-DF2 (3%). In the 38 quickest of 64 cases that were repeated whole, r²SCAN+rVV10's values differed by a median 0.013 eV (1%). But three of those searches ended with another path or site, and had values up to fourfold, or 1.5 eV, apart. RPBE has no dispersion term, so can put a state that dispersion binds, as it does a large adsorbed molecule, far too high. The methods' agreement is therefore also counted without it. A value “on a cluster” is a hybrid's on the slab, corrected to the named method on a cluster that is cut from it, and so isn't independent of that hybrid's."], "members": [{"member": "Al", "note": "Its own record lists a doubt. In its adsorbed state a bond of the surface's own has already changed. ", "r²SCAN+rVV10": -0.94, "HSE06-D3(BJ)": -0.89, "rev-vdW-DF2": -0.87, "RPBE": -0.49}, {"member": "Ga", "note": "Its own record lists a doubt. In its adsorbed state a bond of the surface's own has already changed. Its path starts with one bond already parted, for which no saddle was located. Its barrier is out of a deeper well, in which a bond has already changed.", "r²SCAN+rVV10": -0.88, "HSE06-D3(BJ)": -0.8, "rev-vdW-DF2": -0.76, "RPBE": -0.39}], "agreement": {"margin": 0.03, "all methods but RPBE": {"on_each_member's_sign": {"agree": 2, "disagree": 0}, "on_each_pair's_order": {"agree": 1, "disagree": 0}}, "all methods": {"on_each_member's_sign": {"agree": 2, "disagree": 0}, "on_each_pair's_order": {"agree": 1, "disagree": 0}}, "HSE06-D3(BJ) against r²SCAN+rVV10": {"on_each_member's_sign": {"agree": 2, "disagree": 0}, "on_each_pair's_order": {"agree": 1, "disagree": 0}, "mean_difference": 0.065, "mean_absolute_difference_as_percent_of_the_mean_size": 7.1, "mean_absolute_difference_in_changes_between_members_as_percent_of_their_mean_size": 50.0}, "rev-vdW-DF2 against r²SCAN+rVV10": {"on_each_member's_sign": {"agree": 2, "disagree": 0}, "on_each_pair's_order": {"agree": 1, "disagree": 0}, "mean_difference": 0.095, "mean_absolute_difference_as_percent_of_the_mean_size": 10.4, "mean_absolute_difference_in_changes_between_members_as_percent_of_their_mean_size": 83.3}, "RPBE against r²SCAN+rVV10": {"on_each_member's_sign": {"agree": 2, "disagree": 0}, "on_each_pair's_order": {"agree": 1, "disagree": 0}, "mean_difference": 0.47, "mean_absolute_difference_as_percent_of_the_mean_size": 51.6, "mean_absolute_difference_in_changes_between_members_as_percent_of_their_mean_size": 66.7}}}, {"quantity": "the reaction energy, in eV", "methods_and_checks": ["Plane-wave PAW DFT on slabs in VASP 6.6.1, with no zero-point terms. A learned potential proposed the structures, r²SCAN+rVV10 converged them, and any other method is a single point on those. This sort of step hasn't been checked against measurements. Where 17 of our saddles' energies from the gas were set against experiments, mostly for small molecules on silicon and metals, r²SCAN+rVV10 was off by 0.38 eV on average (70% of their mean size), and too low in 16. On the same structures the error was 0.30 eV (55%) in rev-vdW-DF2, 0.28 eV (51%) in RPBE. These checks, and any counts of repeated searches, are from calculations in our DFT code, another code. On our DFT code's structures for 81 cases, VASP's barriers and energies differed from that code's by a mean 0.016 eV in r²SCAN+rVV10 (1.4% of their mean size), by 0.009 eV or less in HSE06-D3(BJ) and RPBE (under 1%), and by 0.031 eV in rev-vdW-DF2 (3%). In the 38 quickest of 64 cases that were repeated whole, r²SCAN+rVV10's values differed by a median 0.013 eV (1%). But three of those searches ended with another path or site, and had values up to fourfold, or 1.5 eV, apart. RPBE has no dispersion term, so can put a state that dispersion binds, as it does a large adsorbed molecule, far too high. The methods' agreement is therefore also counted without it. A value “on a cluster” is a hybrid's on the slab, corrected to the named method on a cluster that is cut from it, and so isn't independent of that hybrid's."], "members": [{"member": "Al", "note": "Its own record lists a doubt. ", "r²SCAN+rVV10": -4.7, "HSE06-D3(BJ)": -4.64, "rev-vdW-DF2": -4.53, "RPBE": -4.24}, {"member": "Ga", "note": "Its own record lists a doubt. Its barrier is out of a deeper well, in which a bond has already changed.", "r²SCAN+rVV10": -3.89, "HSE06-D3(BJ)": -3.87, "rev-vdW-DF2": -3.72, "RPBE": -3.56}], "agreement": {"margin": 0.03, "all methods but RPBE": {"on_each_member's_sign": {"agree": 2, "disagree": 0}, "on_each_pair's_order": {"agree": 1, "disagree": 0}}, "all methods": {"on_each_member's_sign": {"agree": 2, "disagree": 0}, "on_each_pair's_order": {"agree": 1, "disagree": 0}}, "HSE06-D3(BJ) against r²SCAN+rVV10": {"on_each_member's_sign": {"agree": 2, "disagree": 0}, "on_each_pair's_order": {"agree": 1, "disagree": 0}, "mean_difference": 0.04, "mean_absolute_difference_as_percent_of_the_mean_size": 0.9, "mean_absolute_difference_in_changes_between_members_as_percent_of_their_mean_size": 4.9}, "rev-vdW-DF2 against r²SCAN+rVV10": {"on_each_member's_sign": {"agree": 2, "disagree": 0}, "on_each_pair's_order": {"agree": 1, "disagree": 0}, "mean_difference": 0.17, "mean_absolute_difference_as_percent_of_the_mean_size": 4.0, "mean_absolute_difference_in_changes_between_members_as_percent_of_their_mean_size": 0.0}, "RPBE against r²SCAN+rVV10": {"on_each_member's_sign": {"agree": 2, "disagree": 0}, "on_each_pair's_order": {"agree": 1, "disagree": 0}, "mean_difference": 0.395, "mean_absolute_difference_as_percent_of_the_mean_size": 9.2, "mean_absolute_difference_in_changes_between_members_as_percent_of_their_mean_size": 16.0}}}]}